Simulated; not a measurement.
{"material": "amorphous Mg₀.₆Nb₀.₄O₁.₆ on GaN", "family": "amorphous insulators on GaN and silicon carbide", "design": {"channel": "GaN", "host": "Mg", "guest": "Nb", "share": 0.4, "nitrogen": 0}, "what": "one periodic stack of amorphous Mg₀.₆Nb₀.₄O₁.₆ and GaN(0001), with two interfaces", "formula": "Ga120Mg27Nb18H18N120O81", "method": "Quenched from the melt with the learned potential PET-MAD, and partly relaxed in r²SCAN with the channel's inner planes held. The barriers use this stack's line-up, HSE06 edges for the channel, and dielectric-dependent PBE0 edges for the vibrating glass. The channel is two mirrored halves, whose backs are capped with hydrogen and face each other across a gap.", "check_against_measurements": {"summary": "Barriers for holes were compared with 18 photoemission values from three groups, mostly of simple oxides on GaN. A change of insulator within one group's values was 0.63 eV off, against 1.03 eV for predicting no change, but among the metal oxides alone it was hardly better than predicting no change. Barriers for electrons failed the same check (1.6 eV off, no better than no change), and oxynitrides, the interface's own dipole and the other properties are unchecked.", "properties": {"barrier for holes": {"bar": "missed, with an error in a change of 0.63 eV, where 0.5 was allowed and predicting no change gives 1.03", "least_change_taken_as_resolved": "0.65 eV"}}, "failed": {"barrier for electrons": "an error in a change of 1.63 eV, against a bar of 0.50 and 1.60 for predicting no change"}}, "known_limit": "Against 12 measured cases on GaN and SiC, ten of this method's conduction edges were within about 0.8 eV, as often high as low. MgO's was about 3 eV too low, and that of an oxide of Al and Ti 1.5 eV too high. So a change in the barrier for electrons between insulators was no better than predicting none.", "caveats": ["By our own rule, a cell is partly crystallised if its cations' strongest Bragg peak is over half a perfect crystal's. Glassy ones have 0.15 to 0.4 of it, and some lie between.", "The hybrid's gaps of these glasses can miss those of real films by about 2 eV either way. Silica's is 9.9 eV against a measured 8.9 (Afanas'ev and Stesmans, 2000), and MgO's barriers on GaN are 2.3 eV for holes and 0.1 for electrons, against a measured 1.2 and 2.8 (Supardan and colleagues, 2019)."], "why_null": "On GaN, this method put the conduction edge about 3 eV too low for MgO, and 1.5 eV too high for an oxide of Al and Ti, so it gives no barrier for electrons for insulators like those.", "against_photoemission": "This very pair wasn't compared. In the check's MgO on GaN, the insulator's conduction edge over the channel's valence edge is 2.91 eV below one group's measured value, and the barrier for holes is 1.12 eV above one group's measured value. This design may miss by another amount.", "quench_ps": 13.8, "partly_crystallised": false, "strongest_bragg_peak_of_the_cations": 0.336, "barriers_ev": {"electrons": null, "holes": 1.601}, "r2scan_gap_at_one_k_point_ev": 2.215, "largest_force_left_ev_angstrom": 0.087, "structure_from_learned_potential": {"lattice_angstrom": [[9.567, 5.524, 0.0], [-9.567, 5.524, 0.0], [0.0, 0.0, 46.866]], "sites_fractional": [["Ga", 0.0067, 0.5007, 0.5995], ["Ga", 0.1665, 0.8286, 0.5995], ["Ga", 0.9981, 0.9975, 0.5992], ["Ga", 0.1686, 0.3336, 0.5983], ["Ga", 0.3368, 0.6704, 0.5963], ["Ga", 0.3321, 0.1618, 0.5969], ["Ga", 0.4943, 0.4945, 0.5973], ["Ga", 0.6657, 0.8368, 0.5972], ["Ga", 0.5057, 0.0053, 0.5995], ["Ga", 0.6671, 0.3358, 0.6], ["Ga", 0.8299, 0.6637, 0.5983], ["Ga", 0.8377, 0.1684, 0.5987], ["N", 0.1679, 0.667, 0.5843], ["N", 0.3322, 0.996, 0.5854], ["N", 0.1664, 0.1649, 0.5849], ["N", 0.3327, 0.4999, 0.5845], ["N", 0.501, 0.8386, 0.5837], ["N", 0.4999, 0.33, 0.5847], ["N", 0.663, 0.6645, 0.5856], ["N", 0.8341, 1.0, 0.5845], ["N", 0.6718, 0.1729, 0.5854], ["N", 0.8366, 0.4998, 0.5863], ["N", 0.9989, 0.8297, 0.5859], ["N", 0.0045, 0.3353, 0.5849], ["Ga", 0.1663, 0.6668, 0.543], ["Ga", 0.3333, 0.9987, 0.5435], ["Ga", 0.1662, 0.1663, 0.5432], ["Ga", 0.3328, 0.4996, 0.5428], ["Ga", 0.5002, 0.8347, 0.5427], ["Ga", 0.5006, 0.3326, 0.543], ["Ga", 0.6663, 0.6667, 0.5433], ["Ga", 0.8338, 0.0005, 0.5432], ["Ga", 0.6674, 0.1675, 0.5437], ["Ga", 0.834, 0.4995, 0.5438], ["Ga", 0.0003, 0.8332, 0.5437], ["Ga", 0.0005, 0.3337, 0.5434], ["N", 0.0, 0.5, 0.5296], ["N", 0.1667, 0.8333, 0.5296], ["N", 0.0, 0.0, 0.5296], ["N", 0.1667, 0.3333, 0.5296], ["N", 0.3333, 0.6667, 0.5296], ["N", 0.3333, 0.1667, 0.5296], ["N", 0.5, 0.5, 0.5296], ["N", 0.6667, 0.8333, 0.5296], ["N", 0.5, 0.0, 0.5296], ["N", 0.6667, 0.3333, 0.5296], ["N", 0.8333, 0.6667, 0.5296], ["N", 0.8333, 0.1667, 0.5296], ["Ga", 0.0, 0.5, 0.4878], ["Ga", 0.1667, 0.8333, 0.4878], ["Ga", 0.0, 0.0, 0.4878], ["Ga", 0.1667, 0.3333, 0.4878], ["Ga", 0.3333, 0.6667, 0.4878], ["Ga", 0.3333, 0.1667, 0.4878], ["Ga", 0.5, 0.5, 0.4878], ["Ga", 0.6667, 0.8333, 0.4878], ["Ga", 0.5, 0.0, 0.4878], ["Ga", 0.6667, 0.3333, 0.4878], ["Ga", 0.8333, 0.6667, 0.4878], ["Ga", 0.8333, 0.1667, 0.4878], ["N", 0.1667, 0.6667, 0.4742], ["N", 0.3333, 1.0, 0.4742], ["N", 0.1667, 0.1667, 0.4742], ["N", 0.3333, 0.5, 0.4742], ["N", 0.5, 0.8333, 0.4742], ["N", 0.5, 0.3333, 0.4742], ["N", 0.6667, 0.6667, 0.4742], ["N", 0.8333, 1.0, 0.4742], ["N", 0.6667, 0.1667, 0.4742], ["N", 0.8333, 0.5, 0.4742], ["N", 0.0, 0.8333, 0.4742], ["N", 1.0, 0.3333, 0.4742], ["Ga", 0.1667, 0.6667, 0.4324], ["Ga", 0.3333, 1.0, 0.4324], ["Ga", 0.1667, 0.1667, 0.4324], ["Ga", 0.3333, 0.5, 0.4324], ["Ga", 0.5, 0.8333, 0.4324], ["Ga", 0.5, 0.3333, 0.4324], ["Ga", 0.6667, 0.6667, 0.4324], ["Ga", 0.8333, 1.0, 0.4324], ["Ga", 0.6667, 0.1667, 0.4324], ["Ga", 0.8333, 0.5, 0.4324], ["Ga", 0.0, 0.8333, 0.4324], ["Ga", 1.0, 0.3333, 0.4324], ["N", 0.0, 0.5, 0.4188], ["N", 0.1667, 0.8333, 0.4188], ["N", 0.0, 0.0, 0.4188], ["N", 0.1667, 0.3333, 0.4188], ["N", 0.3333, 0.6667, 0.4188], ["N", 0.3333, 0.1667, 0.4188], ["N", 0.5, 0.5, 0.4188], ["N", 0.6667, 0.8333, 0.4188], ["N", 0.5, 0.0, 0.4188], ["N", 0.6667, 0.3333, 0.4188], ["N", 0.8333, 0.6667, 0.4188], ["N", 0.8333, 0.1667, 0.4188], ["Ga", 0.0, 0.5, 0.377], ["Ga", 0.1667, 0.8333, 0.377], ["Ga", 0.0, 0.0, 0.377], ["Ga", 0.1667, 0.3333, 0.377], ["Ga", 0.3333, 0.6667, 0.377], ["Ga", 0.3333, 0.1667, 0.377], ["Ga", 0.5, 0.5, 0.377], ["Ga", 0.6667, 0.8333, 0.377], ["Ga", 0.5, 0.0, 0.377], ["Ga", 0.6667, 0.3333, 0.377], ["Ga", 0.8333, 0.6667, 0.377], ["Ga", 0.8333, 0.1667, 0.377], ["N", 0.1667, 0.6667, 0.3634], ["N", 0.3333, 1.0, 0.3634], ["N", 0.1667, 0.1667, 0.3634], ["N", 0.3333, 0.5, 0.3634], ["N", 0.5, 0.8333, 0.3634], ["N", 0.5, 0.3333, 0.3634], ["N", 0.6667, 0.6667, 0.3634], ["N", 0.8333, 1.0, 0.3634], ["N", 0.6667, 0.1667, 0.3634], ["N", 0.8333, 0.5, 0.3634], ["N", 0.0, 0.8333, 0.3634], ["N", 1.0, 0.3333, 0.3634], ["H", 0.3333, 1.0, 0.3416], ["H", 0.1667, 0.1667, 0.3416], ["H", 0.3333, 0.5, 0.3416], ["H", 0.5, 0.8333, 0.3416], ["H", 0.6667, 0.6667, 0.3416], ["H", 0.6667, 0.1667, 0.3416], ["H", 0.8333, 0.5, 0.3416], ["H", 0.0, 0.8333, 0.3416], ["H", 1.0, 0.3333, 0.3416], ["Ga", 0.0042, 0.5021, 0.0001], ["Ga", 0.1728, 0.8367, 0.9999], ["Ga", 0.0031, 0.0046, 0.9992], ["Ga", 0.1702, 0.3349, 0.9999], ["Ga", 0.3356, 0.6685, 0.9992], ["Ga", 0.3323, 0.1656, 0.9992], ["Ga", 0.5038, 0.5058, 0.0005], ["Ga", 0.6717, 0.8358, 0.0005], ["Ga", 0.5022, 0.0044, 0.9998], ["Ga", 0.6691, 0.335, 1.0], ["Ga", 0.8358, 0.6691, 0.0004], ["Ga", 0.8372, 0.1684, 0.9997], ["N", 0.1702, 0.6705, 0.014], ["N", 0.3371, 0.0035, 0.014], ["N", 0.1687, 0.1672, 0.0138], ["N", 0.3369, 0.5029, 0.014], ["N", 0.504, 0.8375, 0.013], ["N", 0.5, 0.3344, 0.0129], ["N", 0.6706, 0.6699, 0.0145], ["N", 0.8371, 0.0023, 0.0138], ["N", 0.6699, 0.1685, 0.0134], ["N", 0.8353, 0.502, 0.0137], ["N", 0.004, 0.8372, 0.0129], ["N", 0.0018, 0.3334, 0.0139], ["Ga", 0.1673, 0.6673, 0.0552], ["Ga", 0.3339, 0.0006, 0.0554], ["Ga", 0.167, 0.1667, 0.0552], ["Ga", 0.3338, 0.5005, 0.0553], ["Ga", 0.5003, 0.8337, 0.0549], ["Ga", 0.4998, 0.3333, 0.0548], ["Ga", 0.6672, 0.6671, 0.0557], ["Ga", 0.8341, 0.0004, 0.0553], ["Ga", 0.6672, 0.1668, 0.0551], ["Ga", 0.8338, 0.5002, 0.0552], ["Ga", 0.0008, 0.8342, 0.0549], ["Ga", 0.0002, 0.3332, 0.0552], ["N", 0.0, 0.5, 0.0691], ["N", 0.1667, 0.8333, 0.0691], ["N", 0.0, 0.0, 0.0691], ["N", 0.1667, 0.3333, 0.0691], ["N", 0.3333, 0.6667, 0.0691], ["N", 0.3333, 0.1667, 0.0691], ["N", 0.5, 0.5, 0.0691], ["N", 0.6667, 0.8333, 0.0691], ["N", 0.5, 0.0, 0.0691], ["N", 0.6667, 0.3333, 0.0691], ["N", 0.8333, 0.6667, 0.0691], ["N", 0.8333, 0.1667, 0.0691], ["Ga", 0.0, 0.5, 0.1108], ["Ga", 0.1667, 0.8333, 0.1108], ["Ga", 0.0, 0.0, 0.1108], ["Ga", 0.1667, 0.3333, 0.1108], ["Ga", 0.3333, 0.6667, 0.1108], ["Ga", 0.3333, 0.1667, 0.1108], ["Ga", 0.5, 0.5, 0.1108], ["Ga", 0.6667, 0.8333, 0.1108], ["Ga", 0.5, 0.0, 0.1108], ["Ga", 0.6667, 0.3333, 0.1108], ["Ga", 0.8333, 0.6667, 0.1108], ["Ga", 0.8333, 0.1667, 0.1108], ["N", 0.1667, 0.6667, 0.1245], ["N", 0.3333, 1.0, 0.1245], ["N", 0.1667, 0.1667, 0.1245], ["N", 0.3333, 0.5, 0.1245], ["N", 0.5, 0.8333, 0.1245], ["N", 0.5, 0.3333, 0.1245], ["N", 0.6667, 0.6667, 0.1245], ["N", 0.8333, 1.0, 0.1245], ["N", 0.6667, 0.1667, 0.1245], ["N", 0.8333, 0.5, 0.1245], ["N", 0.0, 0.8333, 0.1245], ["N", 1.0, 0.3333, 0.1245], ["Ga", 0.1667, 0.6667, 0.1663], ["Ga", 0.3333, 1.0, 0.1663], ["Ga", 0.1667, 0.1667, 0.1663], ["Ga", 0.3333, 0.5, 0.1663], ["Ga", 0.5, 0.8333, 0.1663], ["Ga", 0.5, 0.3333, 0.1663], ["Ga", 0.6667, 0.6667, 0.1663], ["Ga", 0.8333, 1.0, 0.1663], ["Ga", 0.6667, 0.1667, 0.1663], ["Ga", 0.8333, 0.5, 0.1663], ["Ga", 0.0, 0.8333, 0.1663], ["Ga", 1.0, 0.3333, 0.1663], ["N", 0.0, 0.5, 0.1799], ["N", 0.1667, 0.8333, 0.1799], ["N", 0.0, 0.0, 0.1799], ["N", 0.1667, 0.3333, 0.1799], ["N", 0.3333, 0.6667, 0.1799], ["N", 0.3333, 0.1667, 0.1799], ["N", 0.5, 0.5, 0.1799], ["N", 0.6667, 0.8333, 0.1799], ["N", 0.5, 0.0, 0.1799], ["N", 0.6667, 0.3333, 0.1799], ["N", 0.8333, 0.6667, 0.1799], ["N", 0.8333, 0.1667, 0.1799], ["Ga", 0.0, 0.5, 0.2217], ["Ga", 0.1667, 0.8333, 0.2217], ["Ga", 0.0, 0.0, 0.2217], ["Ga", 0.1667, 0.3333, 0.2217], ["Ga", 0.3333, 0.6667, 0.2217], ["Ga", 0.3333, 0.1667, 0.2217], ["Ga", 0.5, 0.5, 0.2217], ["Ga", 0.6667, 0.8333, 0.2217], ["Ga", 0.5, 0.0, 0.2217], ["Ga", 0.6667, 0.3333, 0.2217], ["Ga", 0.8333, 0.6667, 0.2217], ["Ga", 0.8333, 0.1667, 0.2217], ["N", 0.1667, 0.6667, 0.2353], ["N", 0.3333, 1.0, 0.2353], ["N", 0.1667, 0.1667, 0.2353], ["N", 0.3333, 0.5, 0.2353], ["N", 0.5, 0.8333, 0.2353], ["N", 0.5, 0.3333, 0.2353], ["N", 0.6667, 0.6667, 0.2353], ["N", 0.8333, 1.0, 0.2353], ["N", 0.6667, 0.1667, 0.2353], ["N", 0.8333, 0.5, 0.2353], ["N", 0.0, 0.8333, 0.2353], ["N", 1.0, 0.3333, 0.2353], ["H", 0.3333, 1.0, 0.2571], ["H", 0.1667, 0.1667, 0.2571], ["H", 0.3333, 0.5, 0.2571], ["H", 0.5, 0.8333, 0.2571], ["H", 0.6667, 0.6667, 0.2571], ["H", 0.6667, 0.1667, 0.2571], ["H", 0.8333, 0.5, 0.2571], ["H", 0.0, 0.8333, 0.2571], ["H", 1.0, 0.3333, 0.2571], ["Nb", 0.5047, 0.7569, 0.664], ["O", 0.948, 0.8988, 0.7857], ["Mg", 0.3767, 0.5471, 0.8896], ["O", 0.7357, 0.167, 0.6922], ["Mg", 0.9952, 0.1531, 0.6547], ["O", 0.1809, 0.4927, 0.9038], ["O", 0.4696, 0.4493, 0.6365], ["Mg", 0.9872, 0.8229, 0.6536], ["O", 0.3307, 0.1631, 0.9591], ["O", 0.3465, 0.1898, 0.8583], ["O", 0.2287, 0.0882, 0.7965], ["O", 0.0932, 0.3987, 0.719], ["Nb", 0.3349, 0.9956, 0.9326], ["Mg", 0.672, 0.1785, 0.9369], ["Nb", 0.3065, 0.5387, 0.7285], ["Nb", 0.4684, 0.3239, 0.8811], ["Mg", 0.5475, 0.859, 0.8857], ["O", 0.9084, 0.4225, 0.788], ["Mg", 0.3329, 0.8779, 0.7191], ["O", 0.2953, 0.366, 0.8063], ["O", 0.0724, 0.6593, 0.6913], ["O", 0.003, 0.0155, 0.959], ["Nb", 0.7827, 0.4838, 0.7687], ["O", 0.9069, 0.4825, 0.7371], ["O", 0.6765, 0.8311, 0.9608], ["O", 0.6612, 0.3936, 0.8644], ["O", 0.6323, 0.8439, 0.6356], ["Nb", 0.8402, 0.485, 0.8847], ["O", 0.843, 0.6752, 0.9605], ["O", 0.464, 0.3618, 0.6864], ["O", 0.1638, 0.5604, 0.8199], ["O", 0.4807, 0.1689, 0.9145], ["Mg", 0.2531, 0.6908, 0.7799], ["O", 0.3644, 0.3365, 0.9124], ["Nb", 0.6017, 0.8474, 0.8164], ["O", 0.3015, 0.5726, 0.6865], ["O", 0.3671, 0.8632, 0.914], ["O", 0.8171, 0.6565, 0.7516], ["Mg", 0.681, 0.7609, 0.713], ["O", 0.9494, 0.4559, 0.8592], ["Mg", 0.2916, 0.7404, 0.838], ["O", 0.8413, 0.8415, 0.9181], ["O", 0.3142, 0.3708, 0.7396], ["Mg", 0.0071, 0.8423, 0.9421], ["O", 0.598, 0.6527, 0.6742], ["O", 0.5434, 0.5249, 0.9613], ["O", 0.0563, 0.5238, 0.638], ["O", 0.6713, 0.3346, 0.9606], ["O", 0.5418, 0.6975, 0.913], ["O", 0.1804, 0.3141, 0.6383], ["Nb", 0.1835, 0.6443, 0.6652], ["Nb", 0.1193, 0.9166, 0.7788], ["O", 0.9902, 0.9875, 0.638], ["Mg", 0.8509, 0.503, 0.9451], ["O", 0.818, 0.1387, 0.9601], ["O", 0.8367, 0.187, 0.7479], ["O", 0.728, 0.9494, 0.7895], ["Mg", 0.1852, 0.1488, 0.8358], ["Mg", 0.1822, 0.2022, 0.9378], ["O", 0.103, 0.0764, 0.7455], ["O", 0.1501, 0.1648, 0.6844], ["O", 0.1616, 0.7749, 0.8613], ["O", 0.7888, 0.5651, 0.8059], ["Mg", 0.7744, 0.7295, 0.7879], ["Mg", 0.033, 0.3286, 0.8835], ["Nb", 0.0383, 0.8266, 0.8758], ["O", 0.5199, 0.0064, 0.7347], ["O", 0.8108, 0.655, 0.639], ["Mg", 0.2289, 0.2417, 0.7705], ["O", 0.1782, 0.3397, 0.9617], ["Mg", 0.3431, 0.9789, 0.6571], ["O", 0.8538, 0.1834, 0.6372], ["Mg", 0.5035, 0.3365, 0.9438], ["Mg", 0.6956, 0.1909, 0.6536], ["O", 0.1251, 0.7654, 0.7963], ["Mg", 0.6709, 0.5678, 0.842], ["Nb", 0.6552, 0.512, 0.6615], ["O", 0.6438, 0.9393, 0.8503], ["O", 0.9916, 0.1606, 0.911], ["Nb", 0.6891, 0.0461, 0.7216], ["O", 0.3485, 0.6772, 0.6355], ["O", 0.3274, 0.1517, 0.6384], ["O", 0.9729, 0.8483, 0.6961], ["O", 0.6051, 0.3721, 0.7568], ["O", 0.7381, 0.5362, 0.6959], ["O", 0.157, 0.9456, 0.9099], ["O", 0.4858, 0.4871, 0.8646], ["Mg", 0.1713, 0.4975, 0.9459], ["O", 0.9824, 0.6462, 0.9078], ["O", 0.3136, 0.7091, 0.7394], ["Nb", 0.9873, 0.3718, 0.7512], ["O", 0.5183, 0.0437, 0.6374], ["O", 0.6815, 0.5211, 0.9148], ["O", 0.0362, 0.2397, 0.7826], ["O", 0.7884, 0.9406, 0.7315], ["O", 0.18, 0.4924, 0.7682], ["O", 0.356, 0.8238, 0.6776], ["Nb", 0.1279, 0.0108, 0.7101], ["Mg", 0.9254, 0.6522, 0.7158], ["O", 0.5067, 0.6113, 0.7292], ["O", 0.1881, 0.8731, 0.9607], ["Nb", 0.1418, 0.38, 0.8116], ["O", 0.375, 0.7063, 0.8699], ["O", 0.8635, 0.6706, 0.8622], ["O", 0.4168, 0.7993, 0.8053], ["O", 0.0547, 0.9629, 0.8527], ["O", 0.1631, 0.881, 0.7407], ["O", 0.8128, 0.3503, 0.9116], ["O", 0.6776, 0.994, 0.9157], ["Mg", 0.9777, 0.5627, 0.8206], ["O", 0.0101, 0.504, 0.9617], ["Nb", 0.3166, 0.2869, 0.6596], ["Mg", 0.8998, 0.0438, 0.7656], ["Mg", 0.4989, 0.8283, 0.944], ["O", 0.2881, 0.0204, 0.6953], ["O", 0.6373, 0.6959, 0.8176], ["Nb", 0.671, 0.666, 0.9341], ["Nb", 0.8476, 0.0226, 0.9326], ["Mg", 0.2124, 0.6829, 0.895], ["O", 0.6712, 0.3616, 0.6408], ["Mg", 0.5076, 0.4279, 0.7278], ["O", 0.4936, 0.007, 0.9595], ["O", 0.337, 0.6686, 0.9607], ["O", 0.1619, 0.8186, 0.6399], ["O", 0.6018, 0.8762, 0.6944], ["O", 0.0932, 0.2789, 0.8462]]}, "structure_after_r2scan": {"lattice_angstrom": [[9.567, 5.524, 0.0], [-9.567, 5.524, 0.0], [0.0, 0.0, 46.866]], "sites_fractional": [["Ga", 0.0047, 0.4989, 0.5997], ["Ga", 0.1644, 0.8267, 0.5996], ["Ga", 0.9967, 0.9958, 0.5989], ["Ga", 0.1673, 0.3318, 0.5983], ["Ga", 0.3349, 0.6679, 0.5964], ["Ga", 0.3308, 0.1605, 0.5972], ["Ga", 0.493, 0.4928, 0.5975], ["Ga", 0.6637, 0.834, 0.5975], ["Ga", 0.5028, 0.0027, 0.5994], ["Ga", 0.6657, 0.334, 0.6001], ["Ga", 0.8274, 0.6612, 0.5981], ["Ga", 0.8358, 0.1662, 0.5992], ["N", 0.1665, 0.6651, 0.5843], ["N", 0.3302, 0.9946, 0.5853], ["N", 0.1654, 0.1635, 0.5848], ["N", 0.3314, 0.498, 0.5844], ["N", 0.4994, 0.8363, 0.5839], ["N", 0.4987, 0.3286, 0.5848], ["N", 0.6611, 0.6626, 0.5855], ["N", 0.8318, 0.9979, 0.5846], ["N", 0.6699, 0.1707, 0.5855], ["N", 0.835, 0.4979, 0.5862], ["N", 0.9969, 0.8275, 0.5857], ["N", 0.0027, 0.3333, 0.5851], ["Ga", 0.1662, 0.6666, 0.5431], ["Ga", 0.333, 0.9987, 0.5435], ["Ga", 0.1663, 0.1662, 0.5433], ["Ga", 0.3327, 0.4994, 0.5429], ["Ga", 0.5, 0.8345, 0.5429], ["Ga", 0.5003, 0.3324, 0.5431], ["Ga", 0.666, 0.6665, 0.5433], ["Ga", 0.8333, 0.0003, 0.5433], ["Ga", 0.6673, 0.1674, 0.5439], ["Ga", 0.8338, 0.4993, 0.5439], ["Ga", 0.0001, 0.8328, 0.5437], ["Ga", 0.0003, 0.3335, 0.5435], ["N", 0.0, 0.5, 0.5296], ["N", 0.1667, 0.8333, 0.5296], ["N", 0.0, 0.0, 0.5296], ["N", 0.1667, 0.3333, 0.5296], ["N", 0.3333, 0.6667, 0.5296], ["N", 0.3333, 0.1667, 0.5296], ["N", 0.5, 0.5, 0.5296], ["N", 0.6667, 0.8333, 0.5296], ["N", 0.5, 0.0, 0.5296], ["N", 0.6667, 0.3333, 0.5296], ["N", 0.8333, 0.6667, 0.5296], ["N", 0.8333, 0.1667, 0.5296], ["Ga", 0.0, 0.5, 0.4878], ["Ga", 0.1667, 0.8333, 0.4878], ["Ga", 0.0, 0.0, 0.4878], ["Ga", 0.1667, 0.3333, 0.4878], ["Ga", 0.3333, 0.6667, 0.4878], ["Ga", 0.3333, 0.1667, 0.4878], ["Ga", 0.5, 0.5, 0.4878], ["Ga", 0.6667, 0.8333, 0.4878], ["Ga", 0.5, 0.0, 0.4878], ["Ga", 0.6667, 0.3333, 0.4878], ["Ga", 0.8333, 0.6667, 0.4878], ["Ga", 0.8333, 0.1667, 0.4878], ["N", 0.1667, 0.6667, 0.4742], ["N", 0.3333, 1.0, 0.4742], ["N", 0.1667, 0.1667, 0.4742], ["N", 0.3333, 0.5, 0.4742], ["N", 0.5, 0.8333, 0.4742], ["N", 0.5, 0.3333, 0.4742], ["N", 0.6667, 0.6667, 0.4742], ["N", 0.8333, 1.0, 0.4742], ["N", 0.6667, 0.1667, 0.4742], ["N", 0.8333, 0.5, 0.4742], ["N", 0.0, 0.8333, 0.4742], ["N", 1.0, 0.3333, 0.4742], ["Ga", 0.1667, 0.6667, 0.4324], ["Ga", 0.3333, 1.0, 0.4324], ["Ga", 0.1667, 0.1667, 0.4324], ["Ga", 0.3333, 0.5, 0.4324], ["Ga", 0.5, 0.8333, 0.4324], ["Ga", 0.5, 0.3333, 0.4324], ["Ga", 0.6667, 0.6667, 0.4324], ["Ga", 0.8333, 1.0, 0.4324], ["Ga", 0.6667, 0.1667, 0.4324], ["Ga", 0.8333, 0.5, 0.4324], ["Ga", 0.0, 0.8333, 0.4324], ["Ga", 1.0, 0.3333, 0.4324], ["N", 0.0, 0.5, 0.4188], ["N", 0.1667, 0.8333, 0.4188], ["N", 0.0, 0.0, 0.4188], ["N", 0.1667, 0.3333, 0.4188], ["N", 0.3333, 0.6667, 0.4188], ["N", 0.3333, 0.1667, 0.4188], ["N", 0.5, 0.5, 0.4188], ["N", 0.6667, 0.8333, 0.4188], ["N", 0.5, 0.0, 0.4188], ["N", 0.6667, 0.3333, 0.4188], ["N", 0.8333, 0.6667, 0.4188], ["N", 0.8333, 0.1667, 0.4188], ["Ga", 0.0, 0.5, 0.377], ["Ga", 0.1667, 0.8333, 0.377], ["Ga", 0.0, 0.0, 0.377], ["Ga", 0.1667, 0.3333, 0.377], ["Ga", 0.3333, 0.6667, 0.377], ["Ga", 0.3333, 0.1667, 0.377], ["Ga", 0.5, 0.5, 0.377], ["Ga", 0.6667, 0.8333, 0.377], ["Ga", 0.5, 0.0, 0.377], ["Ga", 0.6667, 0.3333, 0.377], ["Ga", 0.8333, 0.6667, 0.377], ["Ga", 0.8333, 0.1667, 0.377], ["N", 0.1667, 0.6667, 0.3634], ["N", 0.3333, 1.0, 0.3634], ["N", 0.1667, 0.1667, 0.3634], ["N", 0.3333, 0.5, 0.3634], ["N", 0.5, 0.8333, 0.3634], ["N", 0.5, 0.3333, 0.3634], ["N", 0.6667, 0.6667, 0.3634], ["N", 0.8333, 1.0, 0.3634], ["N", 0.6667, 0.1667, 0.3634], ["N", 0.8333, 0.5, 0.3634], ["N", 0.0, 0.8333, 0.3634], ["N", 1.0, 0.3333, 0.3634], ["H", 0.3333, 1.0, 0.3416], ["H", 0.1667, 0.1667, 0.3416], ["H", 0.3333, 0.5, 0.3416], ["H", 0.5, 0.8333, 0.3416], ["H", 0.6667, 0.6667, 0.3416], ["H", 0.6667, 0.1667, 0.3416], ["H", 0.8333, 0.5, 0.3416], ["H", 0.0, 0.8333, 0.3416], ["H", 1.0, 0.3333, 0.3416], ["Ga", 0.0022, 0.5019, 0.0005], ["Ga", 0.1708, 0.8366, 1.0], ["Ga", 0.001, 0.0041, 0.9993], ["Ga", 0.1683, 0.3344, 0.0002], ["Ga", 0.3339, 0.6684, 0.9995], ["Ga", 0.3303, 0.1652, 0.9995], ["Ga", 0.502, 0.5053, 0.0009], ["Ga", 0.6697, 0.8351, 0.0009], ["Ga", 0.5002, 0.0046, 1.0], ["Ga", 0.6678, 0.3344, 1.0], ["Ga", 0.8338, 0.669, 0.0007], ["Ga", 0.8349, 0.1676, 1.0], ["N", 0.1687, 0.6707, 0.014], ["N", 0.3352, 0.0032, 0.014], ["N", 0.1669, 0.1667, 0.0137], ["N", 0.3354, 0.5028, 0.014], ["N", 0.5025, 0.8378, 0.013], ["N", 0.4988, 0.334, 0.0128], ["N", 0.6688, 0.6695, 0.0146], ["N", 0.8353, 0.0017, 0.0139], ["N", 0.6682, 0.1683, 0.0135], ["N", 0.8334, 0.5018, 0.0138], ["N", 0.0025, 0.837, 0.0129], ["N", 1.0, 0.3331, 0.0139], ["Ga", 0.1671, 0.6674, 0.0553], ["Ga", 0.3336, 0.0005, 0.0554], ["Ga", 0.1667, 0.1667, 0.0552], ["Ga", 0.3335, 0.5004, 0.0553], ["Ga", 0.5, 0.8338, 0.0549], ["Ga", 0.4996, 0.3331, 0.0549], ["Ga", 0.667, 0.667, 0.0558], ["Ga", 0.834, 0.0004, 0.0554], ["Ga", 0.667, 0.1668, 0.0552], ["Ga", 0.8334, 0.5002, 0.0553], ["Ga", 0.0006, 0.8342, 0.0549], ["Ga", 0.9999, 0.3331, 0.0552], ["N", 0.0, 0.5, 0.0691], ["N", 0.1667, 0.8333, 0.0691], ["N", 0.0, 0.0, 0.0691], ["N", 0.1667, 0.3333, 0.0691], ["N", 0.3333, 0.6667, 0.0691], ["N", 0.3333, 0.1667, 0.0691], ["N", 0.5, 0.5, 0.0691], ["N", 0.6667, 0.8333, 0.0691], ["N", 0.5, 0.0, 0.0691], ["N", 0.6667, 0.3333, 0.0691], ["N", 0.8333, 0.6667, 0.0691], ["N", 0.8333, 0.1667, 0.0691], ["Ga", 0.0, 0.5, 0.1108], ["Ga", 0.1667, 0.8333, 0.1108], ["Ga", 0.0, 0.0, 0.1108], ["Ga", 0.1667, 0.3333, 0.1108], ["Ga", 0.3333, 0.6667, 0.1108], ["Ga", 0.3333, 0.1667, 0.1108], ["Ga", 0.5, 0.5, 0.1108], ["Ga", 0.6667, 0.8333, 0.1108], ["Ga", 0.5, 0.0, 0.1108], ["Ga", 0.6667, 0.3333, 0.1108], ["Ga", 0.8333, 0.6667, 0.1108], ["Ga", 0.8333, 0.1667, 0.1108], ["N", 0.1667, 0.6667, 0.1245], ["N", 0.3333, 1.0, 0.1245], ["N", 0.1667, 0.1667, 0.1245], ["N", 0.3333, 0.5, 0.1245], ["N", 0.5, 0.8333, 0.1245], ["N", 0.5, 0.3333, 0.1245], ["N", 0.6667, 0.6667, 0.1245], ["N", 0.8333, 1.0, 0.1245], ["N", 0.6667, 0.1667, 0.1245], ["N", 0.8333, 0.5, 0.1245], ["N", 0.0, 0.8333, 0.1245], ["N", 1.0, 0.3333, 0.1245], ["Ga", 0.1667, 0.6667, 0.1663], ["Ga", 0.3333, 1.0, 0.1663], ["Ga", 0.1667, 0.1667, 0.1663], ["Ga", 0.3333, 0.5, 0.1663], ["Ga", 0.5, 0.8333, 0.1663], ["Ga", 0.5, 0.3333, 0.1663], ["Ga", 0.6667, 0.6667, 0.1663], ["Ga", 0.8333, 1.0, 0.1663], ["Ga", 0.6667, 0.1667, 0.1663], ["Ga", 0.8333, 0.5, 0.1663], ["Ga", 0.0, 0.8333, 0.1663], ["Ga", 1.0, 0.3333, 0.1663], ["N", 0.0, 0.5, 0.1799], ["N", 0.1667, 0.8333, 0.1799], ["N", 0.0, 0.0, 0.1799], ["N", 0.1667, 0.3333, 0.1799], ["N", 0.3333, 0.6667, 0.1799], ["N", 0.3333, 0.1667, 0.1799], ["N", 0.5, 0.5, 0.1799], ["N", 0.6667, 0.8333, 0.1799], ["N", 0.5, 0.0, 0.1799], ["N", 0.6667, 0.3333, 0.1799], ["N", 0.8333, 0.6667, 0.1799], ["N", 0.8333, 0.1667, 0.1799], ["Ga", 0.0, 0.5, 0.2217], ["Ga", 0.1667, 0.8333, 0.2217], ["Ga", 0.0, 0.0, 0.2217], ["Ga", 0.1667, 0.3333, 0.2217], ["Ga", 0.3333, 0.6667, 0.2217], ["Ga", 0.3333, 0.1667, 0.2217], ["Ga", 0.5, 0.5, 0.2217], ["Ga", 0.6667, 0.8333, 0.2217], ["Ga", 0.5, 0.0, 0.2217], ["Ga", 0.6667, 0.3333, 0.2217], ["Ga", 0.8333, 0.6667, 0.2217], ["Ga", 0.8333, 0.1667, 0.2217], ["N", 0.1667, 0.6667, 0.2353], ["N", 0.3333, 1.0, 0.2353], ["N", 0.1667, 0.1667, 0.2353], ["N", 0.3333, 0.5, 0.2353], ["N", 0.5, 0.8333, 0.2353], ["N", 0.5, 0.3333, 0.2353], ["N", 0.6667, 0.6667, 0.2353], ["N", 0.8333, 1.0, 0.2353], ["N", 0.6667, 0.1667, 0.2353], ["N", 0.8333, 0.5, 0.2353], ["N", 0.0, 0.8333, 0.2353], ["N", 1.0, 0.3333, 0.2353], ["H", 0.3333, 1.0, 0.2571], ["H", 0.1667, 0.1667, 0.2571], ["H", 0.3333, 0.5, 0.2571], ["H", 0.5, 0.8333, 0.2571], ["H", 0.6667, 0.6667, 0.2571], ["H", 0.6667, 0.1667, 0.2571], ["H", 0.8333, 0.5, 0.2571], ["H", 0.0, 0.8333, 0.2571], ["H", 1.0, 0.3333, 0.2571], ["Nb", 0.4982, 0.7454, 0.6641], ["O", 0.9317, 0.8916, 0.786], ["Mg", 0.3614, 0.5363, 0.8909], ["O", 0.7052, 0.1512, 0.6928], ["Mg", 0.9942, 0.1496, 0.6546], ["O", 0.166, 0.4896, 0.9051], ["O", 0.466, 0.4471, 0.6366], ["Mg", 0.9815, 0.8181, 0.6528], ["O", 0.3269, 0.1618, 0.9592], ["O", 0.3516, 0.1816, 0.8583], ["O", 0.2243, 0.0666, 0.7928], ["O", 0.0816, 0.3814, 0.7187], ["Nb", 0.3296, 0.9969, 0.9329], ["Mg", 0.6682, 0.1771, 0.9366], ["Nb", 0.2935, 0.5224, 0.7293], ["Nb", 0.4624, 0.3197, 0.8816], ["Mg", 0.5328, 0.8528, 0.8866], ["O", 0.9011, 0.4096, 0.7888], ["Mg", 0.3115, 0.8559, 0.7186], ["O", 0.2342, 0.3092, 0.813], ["O", 0.075, 0.6543, 0.6922], ["O", 0.9963, 0.0118, 0.9591], ["Nb", 0.7768, 0.474, 0.769], ["O", 0.9063, 0.4801, 0.7382], ["O", 0.6716, 0.8275, 0.9611], ["O", 0.6548, 0.3971, 0.8648], ["O", 0.6275, 0.8317, 0.6359], ["Nb", 0.832, 0.4949, 0.8852], ["O", 0.8369, 0.6734, 0.9609], ["O", 0.4626, 0.3564, 0.6869], ["O", 0.1499, 0.5492, 0.8192], ["O", 0.4788, 0.1731, 0.9147], ["Mg", 0.2373, 0.6702, 0.7809], ["O", 0.3546, 0.3334, 0.9123], ["Nb", 0.5867, 0.8409, 0.8169], ["O", 0.2939, 0.5586, 0.6866], ["O", 0.3628, 0.8651, 0.9142], ["O", 0.8117, 0.648, 0.7521], ["Mg", 0.6666, 0.7494, 0.7139], ["O", 0.9422, 0.4835, 0.8584], ["Mg", 0.2759, 0.7235, 0.8393], ["O", 0.8336, 0.8385, 0.9184], ["O", 0.3018, 0.3551, 0.7414], ["Mg", 0.0009, 0.8374, 0.9418], ["O", 0.5937, 0.643, 0.6754], ["O", 0.5376, 0.5225, 0.9615], ["O", 0.0476, 0.5172, 0.6382], ["O", 0.6696, 0.3336, 0.9604], ["O", 0.5337, 0.6916, 0.9135], ["O", 0.1777, 0.3103, 0.638], ["Nb", 0.179, 0.633, 0.6655], ["Nb", 0.0966, 0.898, 0.7764], ["O", 0.9872, 0.9843, 0.6375], ["Mg", 0.8476, 0.5032, 0.9456], ["O", 0.8107, 0.1348, 0.9606], ["O", 0.8159, 0.1785, 0.7468], ["O", 0.7075, 0.9535, 0.7905], ["Mg", 0.2054, 0.1309, 0.8316], ["Mg", 0.1752, 0.2004, 0.9378], ["O", 0.0898, 0.0612, 0.7448], ["O", 0.1479, 0.161, 0.6841], ["O", 0.153, 0.7747, 0.8617], ["O", 0.7798, 0.5563, 0.8061], ["Mg", 0.7628, 0.7157, 0.7881], ["Mg", 0.9959, 0.3279, 0.8894], ["Nb", 0.0327, 0.831, 0.8758], ["O", 0.496, 0.984, 0.7356], ["O", 0.8054, 0.6507, 0.6385], ["Mg", 0.2006, 0.2264, 0.7716], ["O", 0.1735, 0.3382, 0.9619], ["Mg", 0.3374, 0.971, 0.6575], ["O", 0.8489, 0.1772, 0.6377], ["Mg", 0.5, 0.3357, 0.9439], ["Mg", 0.6885, 0.1832, 0.6537], ["O", 0.101, 0.7467, 0.7942], ["Mg", 0.6603, 0.568, 0.8429], ["Nb", 0.6562, 0.5075, 0.6623], ["O", 0.6278, 0.9286, 0.851], ["O", 0.9806, 0.1577, 0.9121], ["Nb", 0.667, 0.0322, 0.7223], ["O", 0.3418, 0.6681, 0.6355], ["O", 0.3255, 0.15, 0.6385], ["O", 0.9647, 0.8449, 0.6945], ["O", 0.5994, 0.3644, 0.757], ["O", 0.7495, 0.5357, 0.6949], ["O", 0.153, 0.9491, 0.9101], ["O", 0.4736, 0.4802, 0.865], ["Mg", 0.1671, 0.4973, 0.9468], ["O", 0.9762, 0.6546, 0.909], ["O", 0.2962, 0.6897, 0.7398], ["Nb", 0.9759, 0.3572, 0.7509], ["O", 0.5119, 0.0355, 0.6374], ["O", 0.676, 0.5168, 0.9154], ["O", 0.009, 0.222, 0.7814], ["O", 0.7675, 0.9276, 0.7327], ["O", 0.1688, 0.4721, 0.7683], ["O", 0.3485, 0.8126, 0.6771], ["Nb", 0.1192, 0.0037, 0.7091], ["Mg", 0.9336, 0.6571, 0.7174], ["O", 0.4944, 0.5967, 0.7303], ["O", 0.1841, 0.8725, 0.9606], ["Nb", 0.0937, 0.3549, 0.8139], ["O", 0.3606, 0.6964, 0.8715], ["O", 0.8514, 0.6805, 0.8637], ["O", 0.3997, 0.7861, 0.8062], ["O", 0.0575, 0.9677, 0.8518], ["O", 0.1314, 0.8524, 0.7384], ["O", 0.8231, 0.3535, 0.9099], ["O", 0.668, 0.9881, 0.9164], ["Mg", 0.9687, 0.5635, 0.8192], ["O", 0.006, 0.5043, 0.9621], ["Nb", 0.3162, 0.2867, 0.6595], ["Mg", 0.8742, 0.0299, 0.7666], ["Mg", 0.4949, 0.8304, 0.9445], ["O", 0.2795, 0.0082, 0.6959], ["O", 0.6269, 0.6913, 0.817], ["Nb", 0.664, 0.664, 0.9345], ["Nb", 0.8394, 0.0175, 0.9333], ["Mg", 0.2021, 0.6817, 0.8963], ["O", 0.6677, 0.3564, 0.6407], ["Mg", 0.4928, 0.4115, 0.7291], ["O", 0.4886, 0.008, 0.9596], ["O", 0.3337, 0.6693, 0.9609], ["O", 0.1566, 0.8151, 0.6396], ["O", 0.5898, 0.8649, 0.6942], ["O", 0.0183, 0.283, 0.848]]}, "definitions": "The barrier for holes is the channel's valence edge less the insulator's, and that for electrons is the insulator's conduction edge less the channel's. By our own rule, the glass's valence edge passes over one filled level for every 20 anions, which in oxides usually puts it 0.2 to 0.7 eV under the highest, and with nitrogen can put it further. Its conduction edge passes over up to as many empty levels that are spread over fewer than ten atoms.", "run_times": ["r²SCAN and HSE06 on the channel's crystal (4 atoms): 11 s on 16 vCPUs (Intel Xeon).", "melt, quench and vibrations of the glass with PET-MAD, 6 runs (117 atoms): 2,154 to 2,867 s each on 4 vCPUs (AMD EPYC).", "r²SCAN relaxation of the glass in the DFT code, 6 runs (117 atoms): 114 to 798 s each on 16 vCPUs (AMD EPYC, Intel Xeon).", "levels of the glass in the DFT code, once with HSE06 and twice with dielectric-dependent PBE0, 6 runs (117 atoms): 265 to 1,353 s each on 16 vCPUs (AMD EPYC, Intel Xeon).", "melt and quench of the insulator on the channel with PET-MAD, 10 runs (294 atoms): 858 to 2,534 s each on 16 vCPUs (AMD EPYC, Intel Xeon).", "r²SCAN relaxation of the stack in the DFT code, 10 runs (384 atoms): 367 to 1,174 s each on 16 vCPUs (AMD EPYC, Intel Xeon)."]}